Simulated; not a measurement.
{"formula": "Cu3TiF8", "space_group": "P1", "property": "electric field gradients and quadrupole couplings", "method": {"name": "r²SCAN+U (U = 3 eV on Cu and 1.4 eV on Ti)", "program": "dft", "known_error": "In our tests on 74 crystals, none a known magnet or with a U, 83 quadrupole couplings lay typically 10% from the measured ones, but small ones can be far off, and in four salts with nearly degenerate d orbitals Fe's Mössbauer splittings were mostly 1.6 to 3 times too large."}, "notes": ["The gradients are for atoms at rest. Vzz is the tensor's principal value of largest size. A coupling is the size of eQVzz/h, for the isotope's tabulated quadrupole moment Q (Stone, IAEA, INDC(NDS)-0833, 2021). A site's number counts its element's sites in the structure's order.", "The gradients are those of the magnetic state, whose order, uneven filling of the orbitals or slight distortion can give a site a gradient or an asymmetry that the structure's symmetry forbids. Where it makes a site's atoms differ, the largest is given. An NQR line leaves out the hyperfine field of that order, which would split it.", "The remaining notes are on the crystal's structure and ground state.", "In our tests on five chlorides and bromides, the gap in r²SCAN with a U was up to 1.5 eV too narrow. We have tested no fluoride, whose gap may be several eV too narrow.", "r²SCAN+U can choose the wrong magnetic order, or give one to a crystal that really has none.", "With a U, an order of the d orbitals can distort a crystal far more than it really does."], "caution": "Some of these results are doubtful; see the notes after them.", "values": {"sites": {"Cu1": {"Vzz_1e21_V_per_m2": -21.1, "asymmetry": 0.36, "Vzz_axis": "at 89° to its shortest bond (to F)", "isotope": "63Cu", "quadrupole_coupling_size_MHz": 112, "highest_NQR_line_MHz": 57.4}, "Cu2": {"Vzz_1e21_V_per_m2": 6.92, "asymmetry": 0.87, "Vzz_axis": "at 90° to its shortest bond (to F)", "isotope": "63Cu", "quadrupole_coupling_size_MHz": 36.8, "highest_NQR_line_MHz": 20.6}, "Cu3": {"Vzz_1e21_V_per_m2": 5.68, "asymmetry": 0.47, "Vzz_axis": "at 90° to its shortest bond (to F)", "isotope": "63Cu", "quadrupole_coupling_size_MHz": 30.2, "highest_NQR_line_MHz": 15.7}, "Ti": {"Vzz_1e21_V_per_m2": -2.04, "asymmetry": 0.77, "isotope": "49Ti", "quadrupole_coupling_size_MHz": 12.2, "highest_NQR_line_MHz": 2.45}, "F1": {"Vzz_1e21_V_per_m2": 8.7, "asymmetry": 0.47}, "F2": {"Vzz_1e21_V_per_m2": 9.36, "asymmetry": 0.41}, "F3": {"Vzz_1e21_V_per_m2": -9.97, "asymmetry": 0.49}, "F4": {"Vzz_1e21_V_per_m2": 5.42, "asymmetry": 0.86}, "F5": {"Vzz_1e21_V_per_m2": 4.58, "asymmetry": 0.57}, "F6": {"Vzz_1e21_V_per_m2": 5.98, "asymmetry": 0.76}, "F7": {"Vzz_1e21_V_per_m2": 8.5, "asymmetry": 0.4}, "F8": {"Vzz_1e21_V_per_m2": 12.3, "asymmetry": 0.28}}}, "structure": {"cell": {"a": 4.734, "b": 4.891, "c": 6.698, "alpha": 93.48, "beta": 92.81, "gamma": 95.65}, "sites": [["Cu", "1a", 0, 0, 0], ["Cu", "1a", 0.2538, 0.9104, 0.4058], ["Cu", "1a", 0.5556, 0.5203, 0.2684], ["Ti", "1a", 0.4768, 0.4835, 0.7754], ["F", "1a", 0.2117, 0.1643, 0.7847], ["F", "1a", 0.2256, 0.6322, 0.5899], ["F", "1a", 0.2647, 0.1871, 0.2118], ["F", "1a", 0.2845, 0.6512, 0.9796], ["F", "1a", 0.6274, 0.3282, 0.5493], ["F", "1a", 0.7143, 0.3356, 0.96], ["F", "1a", 0.7362, 0.8013, 0.7855], ["F", "1a", 0.8148, 0.8391, 0.2166]], "relaxed_in": "r²SCAN+U (U = 3 eV on Cu and 1.4 eV on Ti)", "starting_structure": "a calculated one from the Alexandria database"}, "ground_state": {"method": "r²SCAN+U", "program": "dft", "energy_above_hull_meV_per_atom": 87, "magnetic_order": "antiferromagnetic", "kind_of_order_is_decided_in_this_method": false}, "notes_on_the_results": {"notes": ["By Löwdin's projections, Cu1's d orbitals hold 9.24 electrons, and dxy + dx²−y² − (dxz + dyz)/2 − dz² is −0.68, with z along the axis of Vzz; Cu2's d orbitals hold 9.82 electrons, and dxy + dx²−y² − (dxz + dyz)/2 − dz² is −0.03, with z along the axis of Vzz; Cu3's d orbitals hold 9.81 electrons, and dxy + dx²−y² − (dxz + dyz)/2 − dz² is −0.05, with z along the axis of Vzz. These counts move charge from anions to cations, so they compare only between sites with like neighbours, and to about 0.03 electron. A positive imbalance makes Vzz more positive, but uneven p orbitals, which aren't counted, often outweigh it.", "Where the asymmetry is near 1, Vzz's sign and axis say little.", "The remaining notes are on the crystal's structure and ground state.", "The crystal's relaxation began in space group C222 with 12 atoms in the primitive cell, and didn't keep that symmetry.", "The lowest calculated mixture of competing phases rests on the fitted energy of Cu, with which that metal's compounds are usually off by 0.1 eV for each of its atoms, and seldom by over 0.3. Alloys and other metal-rich compounds of Cu are left out in r²SCAN+U, and one of them might lower the mixture.", "The magnetic order is undecided, since a start with parallel spins from this structure ends lower.", "Against the structure on which the magnetic orders were first compared, the lowest one's relaxation strains the crystal by up to 22.5% and shifts atoms by up to 1.00 Å.", "Relaxed from the crystal's structure, a start with parallel spins ends as low or lower, so the magnetic order is in doubt.", "The electrons with a U may settle in several states, and this is the lowest that a search found in this cell."]}, "run_times": {"this_property": ["r²SCAN+U single point with electric field gradients (24 atoms, 288 k-points, spin-polarised): 4.2 min on 16 vCPUs (AMD EPYC).", "r²SCAN+U single point (24 atoms, 288 k-points, spin-polarised): 3.3 min on 16 vCPUs (AMD EPYC).", "Together these used 2.0 vCPU-hours."]}}